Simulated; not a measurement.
{"formula": "Ba4MnGa2S6F4", "space_group": "Cmce", "property": "band gap", "method": {"name": "HSE06, without phonons or spin–orbit coupling", "program": "dft", "known_error": "We have no test on such magnets, and in our tests on 44 magnetic insulators of 3d metals HSE06 missed the measured gap by 0.7 eV on average."}, "notes": ["Whether the gap is direct is judged in the zone of the magnetic cell, which is twice as large as the crystal's primitive cell and folds its bands.", "Excitations within a partly filled d shell can absorb light far below this gap.", "The remaining notes are on the crystal's structure and ground state.", "r²SCAN can choose the wrong magnetic order, or give one to a crystal that really has none."], "structure": {"cell": {"a": 18.794, "b": 6.157, "c": 12.826}, "sites": [["Ba", "16g", 0.1724, 0.2341, 0.3744], ["Mn", "4a", 0, 0, 0], ["Ga", "8f", 0, 0.1438, 0.6737], ["S", "8f", 0, 0.2305, 0.3431], ["S", "16g", 0.1, 0.2235, 0.1029], ["F", "8d", 0.2475, 0, 0], ["F", "8e", 0.25, 0.4827, 0.25]], "relaxed_in": "r²SCAN", "starting_structure": "a measured one from the Crystallography Open Database"}, "values": {"band_gap_eV": 3.88, "gap_type": "indirect, but nearly direct", "least_direct_gap_eV": 3.91}, "ground_state": {"method": "r²SCAN", "program": "dft", "energy_above_hull_meV_per_atom": 0, "band_gap_eV": 2.67, "magnetic_order": "antiferromagnetic"}, "run_times": {"this_property": ["HSE06 single point with band energies (68 atoms, 4 k-points, bands at 2 k-points, spin-polarised): 2.4 min on 32 vCPUs (AMD EPYC)."]}}